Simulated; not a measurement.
{"formula": "SrLa5Se6", "space_group": "C2/m", "property": "plasma frequency and Fermi velocity", "method": {"name": "r²SCAN+rVV10", "program": "The DFT code and BoltzTraP2 26.3.1", "known_error": "In our tests on 28 metals, its plasma frequencies missed the measured ones by 13% in the median and were mostly too high, most of all in the magnets Fe and FeSn, at 1.7 and 2.6 times the measured."}, "notes": ["BoltzTraP2 interpolated the bands from 4069 irreducible k-points. The sums over the Fermi surface are at 300 K, without spin–orbit coupling. The plasma frequency is Drude's, unscreened. All electrons are taken to have one mean free path λ, which isn't calculated. Correlations that make electrons heavier are left out."], "structure": {"cell": {"a": 7.466, "b": 12.942, "c": 7.47, "beta": 109.52}, "sites": [["Sr", "2a", 0, 0, 0], ["La", "2d", 0, 0.5, 0.5], ["La", "4g", 0, 0.3335, 0], ["La", "4h", 0, 0.1659, 0.5], ["Se", "4i", 0.2499, 0, 0.7512], ["Se", "8j", 0.2501, 0.3334, 0.7494]], "relaxed_in": "r²SCAN+rVV10", "starting_structure": "a calculated one from the Alexandria database"}, "values": {"plasma_frequency_eV": 3.96, "rms_fermi_velocity_1e5_m_per_s": 5.77, "resistivity_times_mean_free_path_1e-16_ohm_m2": 19.0, "lowest_plasma_frequency_eV": 3.74, "highest_plasma_frequency_eV": 4.21, "resistivity_times_mean_free_path_along_best_axis_1e-16_ohm_m2": 17.1, "resistivity_times_mean_free_path_along_worst_axis_1e-16_ohm_m2": 20.9}, "ground_state": {"method": "r²SCAN+rVV10", "program": "dft", "energy_above_hull_meV_per_atom": 22, "magnetic_order": "none"}, "notes_on_the_results": {"notes": ["The plasma frequency is 4.21 eV at 12° from [101], 3.91 along b and 3.74 at 12° from [10−1], with a root mean square of 3.96. On their own k-mesh, these sums have 0.51 states per eV and atom at the Fermi level.", "The resistivity times λ is 17.1 × 10⁻¹⁶ Ω m² at 9° from [101], 19.2 along b and 20.9 at 9° from [10−1], with a harmonic mean of 19.0."]}, "run_times": {"this_property": ["r²SCAN+rVV10 single point with band energies, 11 runs (12 atoms, 135 k-points): from 18 s (bands at 77 k-points) to 88 s (bands at 1,356 k-points) on 16 vCPUs (AMD EPYC), summing to 9.3 min.", "BoltzTraP2, band interpolation and Boltzmann transport, 4 runs (12 atoms, 6 bands): from 5 s (77 irreducible k-points) to 9 s (1,241 irreducible k-points) on 4 vCPUs (Intel Xeon), summing to 29 s.", "BoltzTraP2, band interpolation and Boltzmann transport (12 atoms, 6 bands, 4,069 irreducible k-points): 42 s on 32 vCPUs (AMD EPYC).", "Together these used 2.9 vCPU-hours."]}}